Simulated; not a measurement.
{"formula": "CaMoON2", "space_group": "P1", "property": "effective masses", "method": {"name": "r²SCAN without spin–orbit coupling or phonons, as the bare bands' conductivity masses, averaged over each edge's carriers at 300 K", "program": "The DFT code and BoltzTraP2 26.3.1", "known_error": "In our tests against HSE06 with spin–orbit coupling, r²SCAN's mean masses were 8% off for the electrons of 12 semiconductors and 13% off for the holes of nine, which were mostly too light."}, "notes": ["A carrier's mass is the harmonic mean over directions.", "The distance to the next band is the least at one k-point, among the states within 0.1 eV of the edge.", "The remaining notes are on the crystal's structure and ground state.", "The gap in r²SCAN is typically 20 to 30% too narrow, by our tests."], "structure": {"cell": {"a": 5.52, "b": 5.571, "c": 9.635, "alpha": 75.06, "beta": 73.56, "gamma": 60.94}, "sites": [["Ca", "1a", 0, 0, 0], ["Ca", "1a", 0.2271, 0.3067, 0.2477], ["Ca", "1a", 0.4859, 0.5404, 0.4799], ["Ca", "1a", 0.7353, 0.7788, 0.7497], ["Mo", "1a", 0.1126, 0.1623, 0.6151], ["Mo", "1a", 0.4022, 0.3818, 0.857], ["Mo", "1a", 0.6352, 0.6327, 0.1074], ["Mo", "1a", 0.8485, 0.9261, 0.3713], ["O", "1a", 0.2643, 0.6912, 0.2834], ["O", "1a", 0.2798, 0.1451, 0.8042], ["O", "1a", 0.483, 0.0238, 0.0675], ["O", "1a", 0.7793, 0.6773, 0.2918], ["N", "1a", 0.0041, 0.5163, 0.5531], ["N", "1a", 0.0167, 0.0548, 0.4848], ["N", "1a", 0.2991, 0.6751, 0.7273], ["N", "1a", 0.4754, 0.5593, 0.9933], ["N", "1a", 0.5246, 0.0331, 0.5101], ["N", "1a", 0.7684, 0.2188, 0.2304], ["N", "1a", 0.7817, 0.1756, 0.7825], ["N", "1a", 0.9821, 0.5384, 1.0008]], "relaxed_in": "r²SCAN", "starting_structure": "a calculated one from the Open Quantum Materials Database"}, "values": {"electron_mass_mₑ": 0.8, "electron_masses_by_direction_mₑ": {"at 5° from a": 0.42, "at 4° from [1−1−1]": 0.79, "at 27° from the normal to the ac plane": 10}, "electron_density_of_states_mass_mₑ": 1.6, "effective_density_of_conduction_states_at_300_K_per_cm3": 5.1e+19, "conduction_bottom_at": "Γ", "distance_to_the_next_conduction_band_eV": 0.48, "hole_mass_mₑ": 1.8, "hole_masses_by_direction_mₑ": {"at 8° from a": 0.99, "at 9° from [1−1−1]": 1.7, "at 30° from the normal to the ac plane": 9.5}, "hole_density_of_states_mass_mₑ": 3.4, "effective_density_of_valence_states_at_300_K_per_cm3": 1.6e+20, "valence_top_at": "Γ", "distance_to_the_next_valence_band_eV": 0.1}, "ground_state": {"method": "r²SCAN", "program": "dft", "energy_above_hull_meV_per_atom": 88, "magnetic_order": "none"}, "run_times": {"this_property": ["r²SCAN single point with band energies, 5 runs (20 atoms, 32 k-points): from 25 s (bands at 132 k-points) to 40 s (bands at 292 k-points) on 16 vCPUs (AMD EPYC), summing to 2.8 min.", "BoltzTraP2, band interpolation and Boltzmann transport (20 atoms, 4 bands, 659 irreducible k-points): 9 s on 4 vCPUs (Intel Xeon).", "Together these used 45 vCPU-minutes."]}}